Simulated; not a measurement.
{"formula": "LaRuPtGe2", "space_group": "P4/nmm", "property": "optical response and colour of a metal", "method": {"name": "r²SCAN", "program": "dft", "known_error": "In our tests on 21 metals, its reflectance near 633 nm missed the measured one by 4 percentage points in the median, but by 19 to 28 in copper, TiN and AuAl₂, and in an earlier test by 38 in VN."}, "notes": ["The spectrum is that of independent particles, without local fields or spin–orbit coupling. The free electrons' damping isn't calculated, but taken as 0.1 eV. The transitions between bands are smeared by 0.1 eV, and their lifetimes, which would smooth peaks and dips, are left out.", "A reflectance is a flat surface's at normal incidence, and the colour is that of its mirror reflection in daylight. They and ε are means over polarisations. The film is free-standing and has that mean ε, and the sunlight is AM1.5G. The sphere is far smaller than the wavelength, and a value for a range is a mean over photon energy.", "r²SCAN misplaces the f levels of La, so the transitions from or to them are unreliable.", "The lowest plasmon is taken as the first energy at which ε₁ rises through zero with an ε₂ under 2, or under 5 if that zero is sharp. The strongest peak of energy loss can lie far higher. Over 8 eV ε₁ often grazes zero, so the plasmon can be many eV wide, and another zero could have counted. Its energy hasn't been tested against measurement."], "values": {"unscreened_plasma_energy_of_free_electrons_eV": 3.71, "least_unscreened_plasma_energy_over_polarisations_eV": 2.61, "polarisation_of_plasmon_and_onset": "across c", "lowest_plasmon_eV": 13.7, "interband_onset_eV": null, "reflectance_percent": {"450 nm": 46, "550 nm": 49, "633 nm": 53, "650 nm": 52}, "permittivity_at_633_nm": {"ε1": -0.32, "ε2": 19}, "interband_ε2": {"0.5 eV": 27, "0.75 eV": 40, "1 eV": 41, "1.25 eV": 27, "1.5 eV": 23, "2 eV": 18, "3 eV": 11, "5 eV": 9.2}, "plasmonic_quality_−ε1/ε2_at_633_nm": 0.02, "colour_CIELAB": {"L*": 76, "a*": 1, "b*": 4, "C*": 4}, "sunlight_absorbed_by_an_opaque_piece_percent": 45, "daylight_through_a_10_nm_film_percent": 28, "width_of_hyperbolic_range_eV": 0.0, "absorption_of_a_small_sphere_in_water_um2_per_um3": {"400 to 700 nm": 17, "700 to 1350 nm": 5.6}, "mean_interband_ε2_from_800_to_2500_nm": 34}, "structure": {"origin_choice": 2, "cell": {"a": 4.383, "c": 9.892}, "sites": [["La", "2c", 0.25, 0.25, 0.2467], ["Ru", "2a", 0.75, 0.25, 0], ["Pt", "2c", 0.25, 0.25, 0.6264], ["Ge", "2b", 0.75, 0.25, 0.5], ["Ge", "2c", 0.25, 0.25, 0.8851]], "relaxed_in": "r²SCAN", "starting_structure": "a guess, made by putting other elements into another crystal's structure, and relaxing or resizing it with learned potentials"}, "ground_state": {"method": "r²SCAN", "program": "dft", "energy_above_hull_meV_per_atom": 3, "magnetic_order": "none"}, "notes_on_the_results": {"notes": ["The free electrons' plasma energy is 3.71 eV (4.2 across c and 2.6 along c). The plasmon is given for light polarised across c, where the crystal conducts best. That polarisation's ε₁ first rises through zero at 0.64 eV, but with an ε₂ of 45 that is too damped to count as a plasmon. The lowest zero that is sharp, or has little loss, is the plasmon at 13.70 eV.", "Up to 8 eV, the mean ε₂ of the transitions between bands has a local peak of 50 at 0.9 eV. For light polarised across c, the ε₂ of the transitions between bands is already over 1 at 0.3 eV, the lowest energy that is looked at, so no onset is given. A clear window, in which it stays under 1 just above the plasmon, is looked for only where the plasmon lies under 5 eV.", "At 633 nm, by axis, ε is −0.99 + 20i across c and 1.0 + 16i along c. Depending on the polarisation, it reflects 55% across c and 49% along c, a contrast of 6 points.", "The absorption of a small sphere of it in water has no strong, clear peak between 0.5 and 5 eV, but rises to 47 μm² per μm³ by 5 eV. The sphere's plasmon needs ε₁ near −3.5 and a small ε₂.", "From 5.17 eV to 6.62 eV, ε₁ is negative for one polarisation and positive for another, and that is the widest of several such stretches. But to count as hyperbolic it has to be larger in size than ε₂ in both, and no such range is 0.05 eV wide. Within that stretch it comes nearest at 6.24 eV, where ε is 1.4 + 7.4i across c and −1.1 + 6.0i along c."]}, "run_times": {"this_property": ["r²SCAN single point with independent-particle optics (10 atoms, 294 k-points, 147-point k-mesh for the optics, 176 bands, k·p interpolation between the k-points): 1.7 min on 4 vCPUs (AMD EPYC)."]}}